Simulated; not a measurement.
{"formula": "V3B4", "space_group": "Immm", "property": "optical response and colour of a metal", "method": {"name": "r²SCAN", "program": "dft", "known_error": "In our tests on 21 metals, its reflectance near 633 nm missed the measured one by 4 percentage points in the median, but by 19 to 28 in copper, TiN and AuAl₂, and in an earlier test by 38 in VN."}, "notes": ["The spectrum is that of independent particles, without local fields or spin–orbit coupling. The free electrons' damping isn't calculated, but taken as 0.1 eV. The transitions between bands are smeared by 0.1 eV, and their lifetimes, which would smooth peaks and dips, are left out.", "A reflectance is a flat surface's at normal incidence, and the colour is that of its mirror reflection in daylight. They and ε are means over polarisations. The film is free-standing and has that mean ε, and the sunlight is AM1.5G. The sphere is far smaller than the wavelength, and a value for a range is a mean over photon energy.", "The lowest plasmon is taken as the first energy at which ε₁ rises through zero with an ε₂ under 2, or under 5 if that zero is sharp. The strongest peak of energy loss can lie far higher. Over 8 eV ε₁ often grazes zero, so the plasmon can be many eV wide, and another zero could have counted. Its energy hasn't been tested against measurement.", "The remaining notes are on the crystal's structure and ground state.", "A real form can lie above another if it is made at high pressure or temperature. DFT can also misrank two forms, as r²SCAN puts rutile above anatase, and hcp Co above bcc."], "values": {"unscreened_plasma_energy_of_free_electrons_eV": 4.96, "least_unscreened_plasma_energy_over_polarisations_eV": 4.72, "polarisation_of_plasmon_and_onset": "along a", "lowest_plasmon_eV": 10.5, "interband_onset_eV": null, "reflectance_percent": {"450 nm": 49, "550 nm": 54, "633 nm": 55, "650 nm": 54}, "permittivity_at_633_nm": {"ε1": 3.2, "ε2": 24}, "interband_ε2": {"0.5 eV": 38, "0.75 eV": 29, "1 eV": 33, "1.25 eV": 27, "1.5 eV": 24, "2 eV": 24, "3 eV": 16, "5 eV": 9.3}, "colour_CIELAB": {"L*": 78, "a*": 0, "b*": 5, "C*": 5}, "sunlight_absorbed_by_an_opaque_piece_percent": 43, "daylight_through_a_10_nm_film_percent": 21, "width_of_hyperbolic_range_eV": 0.0, "absorption_of_a_small_sphere_in_water_um2_per_um3": {"400 to 700 nm": 13, "700 to 1350 nm": 5.3}, "mean_interband_ε2_from_800_to_2500_nm": 29}, "structure": {"cell": {"a": 2.967, "b": 3.025, "c": 13.155}, "sites": [["V", "2a", 0, 0, 0], ["V", "4j", 0.5, 0, 0.1875], ["B", "4i", 0, 0, 0.4344], ["B", "4j", 0.5, 0, 0.3633]], "relaxed_in": "r²SCAN", "starting_structure": "a calculated one from the Materials Project"}, "ground_state": {"method": "r²SCAN", "program": "dft", "energy_above_hull_meV_per_atom": 6, "magnetic_order": "none"}, "notes_on_the_results": {"notes": ["The free electrons' plasma energy is 4.96 eV (5.3 along a, 4.7 along b and 4.9 along c). The plasmon is given for light polarised along a, where the crystal conducts best. That polarisation's ε₁ first rises through zero at 1.59 eV, but with an ε₂ of 22 that is too damped to count as a plasmon. The lowest zero that is sharp, or has little loss, is the plasmon at 10.50 eV.", "For light polarised along a, the ε₂ of the transitions between bands is already over 1 at 0.3 eV, the lowest energy that is looked at, so no onset is given. A clear window, in which it stays under 1 just above the plasmon, is looked for only where the plasmon lies under 5 eV.", "The absorption of a small sphere of it in water has no strong, clear peak between 0.5 and 5 eV, but rises to 52 μm² per μm³ by 5 eV. The sphere's plasmon needs ε₁ near −3.5 and a small ε₂.", "From 4.78 eV to 5.92 eV, ε₁ is negative for one polarisation and positive for another, and that is the widest of several such stretches. But to count as hyperbolic it has to be larger in size than ε₂ in both, and no such range is 0.05 eV wide. Within that stretch it comes nearest at 5.20 eV, where ε is 0.74 + 7.9i along a, −2.2 + 9.7i along b and 1.4 + 10i along c.", "The remaining notes are on the crystal's structure and ground state.", "The crystal lies 6 meV per atom above another structure of this formula, one from our own calculations in space group P-4m2."]}, "run_times": {"this_property": ["r²SCAN single point with independent-particle optics (7 atoms, 1,125 k-points, 37 empty bands): 2.1 min on 4 vCPUs (AMD EPYC)."]}}